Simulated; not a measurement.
{"film": "amorphous InGaZnO₄", "defect": "an oxygen vacancy", "series": "Oxygen vacancies in amorphous InGaZnO₄, from site to site", "method": "Plane-wave PAW DFT in our DFT code, at the one k-point (¼, ¼, ¼) and at the film's own fixed lattice. r²SCAN found the structures, with the middle of a smooth cutoff at 330 eV in the searches and then at 540 eV. HSE06, DD-PBE0 and HISS are single points at those structures, at 510 eV. DD-PBE0 has 1/ε∞ = 0.276 of exact exchange, by the film's calculated ε∞, and HISS is a double range-separated hybrid. An even number of electrons was relaxed without spin, and then tested for a lower magnetic state in r²SCAN, but in the hybrids only at saddles with a narrow gap. \"HSE06, relaxed\" is no single point, but has each structure converged again in HSE06. At each charge DFT relaxed starting structures about the site, and for a full shell that stayed there a learned potential proposed more. The lowest form at the site was taken, which needn't be the lowest in the cell. Where hops were searched, it then settled, step by step, into any lower minimum that it reaches with its electrons kept, either over less than 0.2 eV or, if that minimum is no hop away, by a way no higher than its lowest hop. Values are for the settled form unless they say otherwise. A vacancy lies at that O site of the perfect film which is left over when all O are matched to those by the least movement, so it can move while trapped electrons stay on some of the same metals. An ionised one often settles at another site, and its main level then includes that move. Annealing, which wasn't done, would let an ionised one find lower sites and the glass close up further about it, and so raise its levels. A formation energy has the Fermi level at the conduction edge, counts O from ½O₂ and H from ½H₂ at rest, and has Kumagai and Oba's correction for a charge's images. A level (q/q′) is the Fermi level at which those charges tie. Levels are counted from the same method's conduction edge in the perfect cell, with its atoms at rest, so a negative one is in the gap and a positive one in the band. That edge is at Γ, from a 2×2×2 mesh. Electrons that spread over more than a quarter of the atoms are the band's, and give no value. Atoms' shares and charges, lengths and harmonic wavenumbers are r²SCAN's. A free energy adds the ideal gas and three modes for each atom that comes or goes, and no other change in the film's vibrations or edges. To see whether the glass itself had relaxed, each full shell's form was undone, with any missing O put back in the best of up to 25 holes. A form one hop away wasn't, and may include such a gain. It's the end of one of the lowest few hops, and others may end lower. In, Ga and Zn count as bonded to O within 2.65, 2.35 and 2.5 Å, and to H within 2.45, 2.2 and 2.25. A bond to O is broken or made if it passes that by 0.15 Å on both sides. Coordinates are in Å from the O, the vacant site, the H or the middle of two H.", "film's_making": "The film is modelled by 8 cubic, periodic and stoichiometric cells of 168 atoms, with no surface and no hydrogen of their own. A learned potential cooled each from a melt, at 10 K/ps from 1,900 to 700 K, at no pressure. r²SCAN relaxed the cells to zero pressure, though a cube keeps a shear stress of about 1 GPa, and aged them: it put a vacancy (neutral, and +2) or a proton at each O, or a hydride beside each metal atom, relaxed, undid that and relaxed again, and kept any form that was over 0.04 eV lower with no O–O or metal–metal bond. A wider search can still find lower ones. A sputtered or ALD film isn't made so, and its structure may differ.", "known_errors": "At 34 sites r²SCAN's search was repeated with twice the effort and another seed. Of their 60 forms, 49 kept their energy within 0.05 eV. Seven came out lower, by up to 0.4 eV (about 30% of r²SCAN's gap), and four higher, by up to 0.75. Forms in five compositions were relaxed again in cells eight times as large, in r²SCAN at the lower cutoff and with no new search. Some bare vacancies then gave their electrons to the band, and fell by 0.4 to 1.5 eV (30% of r²SCAN's gap or more), so the small cell can hold forms that a film wouldn't. They were all three neutral ones whose filled level lay within 0.3 eV of the conduction edge, three of 13 from there to 0.7, and seven of nine at +1 within 0.6, but none of 13 deeper forms. With electrons kept at the defect, 39 levels moved by 0.05 eV (root mean square; 4% of that gap), and 81 formation energies by 0.06, but 20 others, in which more than five atoms move over 0.5 Å, by 0.18 (15%). At the same structures, 16 r²SCAN levels differed in VASP by 0.04 eV, and 40 formation energies by 0.07 (root mean squares; 3 and 5% of the gap). From each method's conduction edge, 29 levels lay on average 0.57 eV higher in r²SCAN than in the RPA with G₀W₀'s edge, and 0.40 higher in HSE06 (19 and 14% of G₀W₀'s gap). DD-PBE0's and HISS's differed from the RPA's by 2 and 5% of it (root mean squares), though their gaps are 17% wider. Where the ionised vacancy barely stays at its site, how far it settles depends on the search. ", "lab_check": "We found no measured thermodynamic level or formation energy of this defect in an amorphous film, so those and their trends with composition are unchecked. In crystalline ZnO, each method makes the vacancy deep, with no stable +1 charge, as is observed. Its filled level's depth there was 32% (1.0 eV) less than its absorption peak's energy in HSE06, which misses our bar of 0.8 eV, and 9 to 11% less in DD-PBE0 and HISS. With no bar set, 53 neutral vacancies' filled levels in amorphous InGaZnO₄ were compared with the mean optical depths of states in two sorts of transistor, which were put down to vacancies only by comparison with DFT. On average HSE06's were 17 and 31% too shallow, DD-PBE0's 36 and 13% too deep, and HISS's within 15%. HSE06's gap of amorphous InGaZnO₄ is 21% under measured ones, and DD-PBE0's and HISS's are 8 to 9% over.", "cell": {"atoms": "In24 Ga24 Zn24 O96", "side_Å": 12.92, "film's_density_g/cm³": 5.84}, "site": "cell 8, site 93 (In3Ga), an O that was chosen at random, apart from its cell's others", "that_O_in_the_perfect_film": {"its_metals_(and_how_many_O_each_has)": "In at 2.07 Å (5 O), In at 2.15 Å (6 O), In at 2.27 Å (6 O), Ga at 2.27 Å (5 O)", "Bader_charge_e": -1.29, "electron's_potential_energy_over_the_mean_at_O_eV": -0.2, "atoms_within_3.5_Å_xyz": "O 0.00 0.00 0.00; In -1.93 0.02 -0.74; In 0.13 -1.95 0.89; In 1.97 -0.17 -1.12; Ga -0.30 1.76 1.40; O 0.62 2.59 -0.02; O 2.14 -1.69 0.32; O -2.08 1.60 0.86; Ga 0.04 2.31 -1.76; O -1.62 -1.51 2.13; O 1.05 1.14 -2.71; O -0.01 0.88 3.01; O -1.79 1.90 -1.76; O -0.76 -3.05 -0.80; O 1.09 -1.63 -2.61"}, "cell's_gap_eV": {"r²SCAN": 1.45, "HSE06": 2.57, "DD-PBE0": 3.51, "HISS": 3.45, "HSE06, relaxed": 2.63}, "calculated_static_permittivity_in_the_correction": 13.1, "charges": [{"charge": "+2", "starting_structures": "28, of which 10 went to another place or bonding", "has_settled_at_another_O_site": {"its_metals_(and_how_many_O_each_has)": "Zn at 1.96 Å (4 O), In at 2.10 Å (6 O), In at 2.11 Å (6 O), Zn at 2.25 Å (5 O)", "Bader_charge_e": -1.26, "electron's_potential_energy_over_the_mean_at_O_eV": 0.51}, "from_the_chosen_site_Å": 2.75, "film's_change": {"furthest_move": "O by 2.51 Å", "move_over_0.5_Å": "4 O, 1 In and 1 Zn", "bonds_broken": "1 In–O and 3 Zn–O", "bonds_made": "2 In–O and 3 Zn–O"}, "atoms_within_3.5_Å_xyz": "O -0.59 -0.52 1.86; Zn 0.97 0.79 1.70; In -2.22 -0.26 0.54; In -0.29 1.64 -1.87; O 2.22 -0.51 1.05; O -1.94 1.51 -0.51; Zn 1.67 -1.92 -0.21; O 1.47 0.43 -2.10; O 0.64 -2.22 -1.94; Ga -0.57 -2.40 1.90; O -2.78 -1.39 -1.16; O -1.02 0.07 -3.23; O 0.77 -3.16 0.98; O 1.19 2.99 -1.20; O 1.05 2.87 1.61; Ga 0.72 -0.77 -3.32", "formation_energy_eV": {"r²SCAN": 2.68, "HSE06": 2.89, "DD-PBE0": 3.75, "HISS": 4.01, "HSE06, relaxed": 2.93}, "of_which_the_images'_correction_in_r²SCAN_eV": 0.44, "formation_energy_at_the_chosen_site,_before_it_settles_eV": {"r²SCAN": 3.37, "HSE06": 3.56, "DD-PBE0": 4.43, "HISS": 4.66, "HSE06, relaxed": 3.6}}, {"charge": "+1", "starting_structures": "3", "trapped_electrons": {"of_the_highest_filled_level": "In with 4 O has 29% (and gains 0.44 e), In with 5 O has 7% (and gains 0.15 e)", "closest_of_those_metals": "In–In at 3.08 Å, against 3.29 in the perfect film"}, "film's_change": {"furthest_move": "O by 1.43 Å", "move_over_0.5_Å": "1 O", "bonds_broken": "1 Zn–O", "bonds_made": "1 In–O"}, "trapped_electrons'_Kohn–Sham_level_eV": {"r²SCAN": -0.76, "HSE06": -1.34, "DD-PBE0": -2.19, "HISS": -1.92, "HSE06, relaxed": -1.38}, "formation_energy_eV": {"r²SCAN": 3.23, "HSE06": 3.21, "DD-PBE0": 3.67, "HISS": 3.95, "HSE06, relaxed": 3.24}, "of_which_the_images'_correction_in_r²SCAN_eV": 0.12}, {"charge": "0", "starting_structures": "38", "trapped_electrons": {"of_the_highest_filled_level": "In with 4 O has 28% (and gains 0.78 e), In with 5 O has 10% (and gains 0.27 e)", "closest_of_those_metals": "In–In at 2.82 Å, against 3.29 in the perfect film"}, "film's_change": {"furthest_move": "O by 1.20 Å", "move_over_0.5_Å": "1 O", "bonds_broken": "1 Ga–O and 1 Zn–O"}, "atoms_within_3.5_Å_xyz": "O 1.57 -0.66 0.53; In -1.71 -0.13 -0.74; In -0.10 -1.84 0.82; In 2.08 -0.02 -1.31; Ga -0.34 1.95 1.55; O 0.58 2.45 0.00; O -2.05 1.65 0.94; Ga -0.03 2.29 -1.76; O -1.83 1.83 -1.72; O 1.04 1.19 -2.73; O -0.03 0.99 3.09; O -1.66 -1.51 2.37; O 1.11 -1.59 -2.62; O -0.66 -3.17 -0.88", "trapped_electrons'_Kohn–Sham_level_eV": {"r²SCAN": -0.65, "HSE06": -1.24, "DD-PBE0": -2.08, "HISS": -1.73, "HSE06, relaxed": -1.37}, "formation_energy_eV": {"r²SCAN": 2.88, "HSE06": 2.51, "DD-PBE0": 2.55, "HISS": 2.78, "HSE06, relaxed": 2.49}}], "level_(+2/0)_from_the_conduction_edge_eV": {"r²SCAN": 0.1, "HSE06": -0.19, "DD-PBE0": -0.6, "HISS": -0.61, "HSE06, relaxed": -0.22}, "stable_charge_at_the_conduction_edge,_before_any_hop": {"r²SCAN": "+2", "HSE06": "0", "DD-PBE0": "0", "HISS": "0", "HSE06, relaxed": "0"}, "those_methods_agree_on_it": false, "levels_with_every_charge_at_the_chosen_site_eV": {"(+2/0)": {"r²SCAN": -0.24, "HSE06": -0.53, "DD-PBE0": -0.94, "HISS": -0.94, "HSE06, relaxed": -0.55}, "(+2/+1)": {"r²SCAN": -0.14, "HSE06": -0.36, "DD-PBE0": -0.76, "HISS": -0.71, "HSE06, relaxed": -0.36}, "(+1/0)": {"r²SCAN": -0.35, "HSE06": -0.7, "DD-PBE0": -1.12, "HISS": -1.17, "HSE06, relaxed": -0.74}}, "correlation_energy_U_there,_the_second_electron's_level_less_the_first's_eV": {"r²SCAN": -0.21, "HSE06": -0.34, "DD-PBE0": -0.36, "HISS": -0.45, "HSE06, relaxed": -0.39}, "notes": ["At charge +2, it settled further once its search was pooled with another in this cell.", "At charge +2, the film doesn't go back once the defect is undone, but in r²SCAN stays 0.15 eV over where it began."], "note_on_the_runs": "A run of rough relaxations has up to four, with the time of all and the steps of the longest.", "run_times": ["rough r²SCAN relaxations of a search, in our DFT code, 30 runs (167 to 168 atoms): 45 to 638 s each on 8 vCPUs (AMD EPYC).", "relaxations with a learned potential, and not DFT, 2 runs (167 atoms): 3 to 6 s each on one shared H100.", "rough r²SCAN relaxations of a search, in our DFT code, 7 runs (168 atoms): 191 to 1,158 s each on 4 vCPUs (AMD EPYC, AMD EPYC 9755, Intel Xeon).", "r²SCAN relaxation and single point, in our DFT code, 5 runs (167 to 168 atoms): 164 to 630 s each on 8 vCPUs (AMD EPYC, AMD EPYC 9755).", "single points in HSE06, DD-PBE0, HISS, with the search for lower states, in our DFT code (167 atoms): 44 s on one H100.", "HSE06 relaxation and single point, in our DFT code (167 atoms): 23 s on one H100.", "single points in HSE06, DD-PBE0, HISS, with the search for lower states, in our DFT code, 4 runs (167 to 168 atoms): 40 to 146 s each on one H200.", "HSE06 relaxation and single point, in our DFT code, 4 runs (167 to 168 atoms): 22 to 58 s each on one H200.", "the molecule O₂ in each method, in our DFT code (2 atoms): 231 s on 8 vCPUs (AMD EPYC).", "r²SCAN force constants by finite differences, in our DFT code (168 atoms): 187 s on 8 vCPUs (AMD EPYC).", "r²SCAN relaxation and single point, in our DFT code (168 atoms): 18 s on one H100.", "single points in r²SCAN, HSE06, DD-PBE0, HISS, with the search for lower states, in our DFT code (168 atoms): 133 s on one H100.", "single points in HSE06, with the search for lower states, in our DFT code (168 atoms): 36 s on one H200."]}